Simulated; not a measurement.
{"formula": "Zn3CoO4", "space_group": "Pmn2_1", "property": "spontaneous polarisation and its reversal", "method": {"name": "r²SCAN+U (U = 2.3 eV on Co), with a search for a non-polar structure from which the Berry phase could be followed, at 0 K", "program": "The DFT code, with our own scripts for that search", "known_error": "The error of these figures isn't known, since our tests against measurement counted no such run."}, "notes": ["References were sought only in the cell of the crystal's magnetic order. An antipolar order that needs a larger cell wasn't tried, and could lie far lower, even below the crystal.", "The remaining notes are on the crystal's structure and ground state.", "In our tests on oxides, the gap in r²SCAN with a U missed measured ones by 0.5 eV on average, and was about as often too wide as too narrow.", "r²SCAN+U can choose the wrong magnetic order, or give one to a crystal that really has none."], "caution": "Some of these results are doubtful; see the notes after them.", "values": {"spontaneous_polarisation_μC_per_cm2": null, "switching_barrier_upper_bound_meV_per_atom": null, "polar_well_depth_upper_bound_meV_per_atom": null, "ideal_switching_field_upper_bound_MV_per_cm": null}, "structure": {"cell": {"a": 6.484, "b": 5.616, "c": 5.215}, "sites": [["Zn", "2a", 0, 0.1677, 0], ["Zn", "4b", 0.2501, 0.3337, 0.4998], ["Co", "2a", 0, 0.8337, 0.4998], ["O", "2a", 0, 0.169, 0.3793], ["O", "2a", 0, 0.834, 0.8829], ["O", "4b", 0.2513, 0.6658, 0.379]], "relaxed_in": "r²SCAN+U (U = 2.3 eV on Co)", "starting_structure": "a calculated one from the Alexandria database"}, "ground_state": {"method": "r²SCAN+U", "program": "dft", "energy_above_hull_meV_per_atom": 5, "magnetic_order": "antiferromagnetic"}, "notes_on_the_results": {"notes": ["Those differ slightly, which adds to the error of any difference between the runs, and can by itself fail a check.", "No polarisation or barrier is given. The reference is a non-polar structure halfway to the reversed crystal, but the electrons' state and its Berry phase couldn't be followed smoothly to it. Each atom is taken straight to a nearby place of its kind in the reversed copy, so routes on which a group turns far, and most on which layers slide, aren't tried.", "Relaxed with its symmetry held, the reference has space group Pmmn, and came out 61.7 meV per atom above the crystal.", "With its own axes and origin (choice 2), it has a = 4.438 Å, b = 6.864 Å and c = 5.945 Å, with Zn at 2a (0.25, 0.25, 0.1669), Zn at 4e (0.25, 0.0009, 0.6668), Co at 2b (0.25, 0.75, 0.1662), O at 2a (0.25, 0.25, 0.8341), O at 2b (0.25, 0.75, 0.8312) and O at 4e (0.25, 0.001, 0.3341).", "This reference did relax, but we give no depth for the polar well where a calculation on its route failed or is in doubt.", "With a U this crystal's electrons have several states, which weren't searched again in the reference. That could therefore lie lower, so its energy, the well's depth and the field aren't given as values. Where a reference slides back into the crystal, it is relaxed again from a symmetric filling of the orbitals, which can leave it tens of meV per atom too high."]}, "run_times": {"this_property": ["r²SCAN+U relaxation (32 atoms, 32 k-points, spin-polarised, 11 steps): 3.2 min on 16 vCPUs (AMD EPYC).", "r²SCAN+U relaxation, 4 runs (32 atoms, spin-polarised): from 26 s (24 k-points, 2 steps) to 62 s (24 k-points, 12 steps) on 16 vCPUs (AMD EPYC), summing to 2.8 min.", "r²SCAN+U single point, 2 runs (32 atoms, 120 k-points, spin-polarised): 38 to 42 s each on 16 vCPUs (AMD EPYC).", "r²SCAN+U single point with band energies, 2 runs (32 atoms, 120 k-points, spin-polarised): 6.0 min (bands at 84 k-points) and 6.9 min (bands at 11 k-points) on 16 vCPUs (AMD EPYC).", "r²SCAN+U single point with Berry-phase polarisation, 7 runs (32 atoms, 45 k-points, spin-polarised): 20 s to 2.1 min each on 16 vCPUs (AMD EPYC), summing to 4.8 min.", "Together these used 6.7 vCPU-hours."]}}